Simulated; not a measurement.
{"formula": "BaCa2Pt", "space_group": "Cmcm", "property": "orbital make-up of the electronic states", "method": {"name": "r²SCAN, with Löwdin's projections of the states", "program": "our DFT code", "known_error": "In our tests on 61 crystals, our DFT code and VASP agreed within 0.05 eV on a centre and 1 point on a share nine times in ten, but another choice of orbitals often changes a share by 10 to 60% of itself, and typically moves a centre by 0.1 eV, or by 0.3 for an early metal's d and 0.7 for a metal's p."}, "notes": ["Our DFT code projects the states on free atoms' orbitals, made orthogonal by Löwdin's method, and our own script averages over energy, so counts and shares are approximate.", "A shell's centre is the mean energy of the middle 80% of its filled states, over all its element's atoms, and its marks are the means around their 10% and 90% points. Its count includes its share of the bonds, so a formally empty shell has one too.", "Energies are from the Fermi level, and states are counted down to −12 eV, or −17 for Ba 5p. A shell may have gaps between its marks, so its centre is a mean and needn't be a level. Weight in a distant band can pull a mark far out, and the centre too.", "Densities of states are of both spins, and are converged to about 5%, except beside narrow peaks and in dips. Those at the Fermi level are averaged over about 0.1 eV, so beside a steep edge they take in its tail.", "The rest of the states lies in shells that aren't named, such as most elements' outer s, or in no orbital, as between the atoms. Most metals' empty p shells aren't projected on, so their neighbours' counts and shares take in part of that weight.", "The empty d shells of Ba and Ca are projected on for the shares, and not for the counts.", "The d shells of Ba and Ca are wide enough to take in part of the neighbours' states, so their weight at the Fermi level can be too high.", "These states are calculated without spin–orbit coupling, which would split Ba 5p and Pt 5d."], "values": {"filled_shells": {"Ba 5p": {"electrons_per_atom": 6.0, "centre_eV": -14.19, "lower_mark_eV": -14.3, "upper_mark_eV": -14.1}, "Pt 5d": {"electrons_per_atom": 9.5, "centre_eV": -3.05, "lower_mark_eV": -3.3, "upper_mark_eV": -2.8}}, "states_at_the_fermi_level_per_eV_per_atom": 0.51, "mean_states_per_eV_per_atom_in_ranges_from_the_fermi_level": {"−1.5 to 0 eV": 0.55, "−0.3 to 0 eV": 0.51, "0 to 0.3 eV": 0.68, "0 to 1.5 eV": 1.14}, "shares_at_the_fermi_level_percent": {"Ba 5d": 37, "Ca 3d": 30, "Pt 5d": 3, "the rest": 30}, "states_at_the_fermi_level_per_eV_per_atom_of_its_element": {"Ba 5d": 0.76, "Ca 3d": 0.3, "Pt 5d": 0.068}}, "structure": {"cell": {"a": 4.235, "b": 13.985, "c": 9.551}, "sites": [["Ba", "4c", 0, 0.0744, 0.25], ["Ca", "8f", 0, 0.3379, 0.0712], ["Pt", "4c", 0, 0.7453, 0.25]], "relaxed_in": "r²SCAN", "starting_structure": "a calculated one from the Alexandria database"}, "ground_state": {"method": "r²SCAN", "program": "our DFT code", "energy_above_hull_meV_per_atom": 50, "magnetic_order": "none"}, "notes_on_the_results": {"notes": ["Within 1.5 eV of the Fermi level the density of states, per eV and atom and averaged over about 0.1 eV, is highest (1.51) at +0.65 eV. Within 1.5 eV of the Fermi level it is lowest (0.32) at −0.85 eV."]}, "run_times": {"this_property": ["Our DFT code, r²SCAN single point with density of states, 2 runs (8 atoms, 324 k-points, 1,792-point k-mesh for the density of states): 30 to 32 s each on 16 vCPUs (AMD EPYC).", "Of these, the runs added for the analysis of the shells (methods run: r²SCAN) used 8.5 vCPU-minutes.", "Of these, the runs added for the analysis of the Fermi level (methods run: r²SCAN) used 8.0 vCPU-minutes.", "A calculation may also rest on runs that weren't added for it."]}}